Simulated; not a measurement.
{"formula": "LaCuOSe", "space_group": "P4/nmm", "property": "the gap's shift by zero-point motion and by warming, and its slope", "method": {"name": "the gap with temperature, starting from the crystal as relaxed in r²SCAN", "program": "VASP 6.6.1; our DFT code; the learned potential PET-MAD; the learned potential PET-OMat", "settings": {"functional": "r2SCAN"}, "run_in": "r²SCAN", "in_general": "Second-order perturbation theory (Allen, Heine and Cardona, non-adiabatic) shifts the ground state's band edges by PBEsol's or r²SCAN's harmonic phonons, corrected for long polar waves. Thermal expansion comes from a learned potential, which relaxes the crystal itself, and its effect from the ground state's method. Anharmonicity, spin–orbit coupling and excitons are omitted. PBE's zero-point shifts mostly lie within 25% of measured ones (Miglio and others, 2020), and slopes are usually too gentle. A run that names no functional takes r²SCAN where the tool allows that for the crystal, and otherwise PBEsol. In our tests on 15 crystals, r²SCAN's zero-point shifts were 40% over measured ones at the median. PBEsol's shifts are ABINIT's or Quantum ESPRESSO 7.5's, with our own pseudopotentials. r²SCAN's are VASP's, from displaced supercells. Our scripts join the sums and work out α, the expansion, supercells' force constants and, outside ABINIT, the longest waves."}, "values": {"zero-point_shift_of_the_gap_with_r²SCAN's_phonons_in_meV": null, "shift_of_the_gap_at_300_K_from_the_static_crystal's_with_r²SCAN's_phonons_in_meV": null, "change_of_the_gap_with_temperature_near_300_K_with_r²SCAN's_phonons_in_meV/K": null, "change_of_the_gap_with_temperature_near_300_K_at_a_fixed_lattice_with_r²SCAN's_phonons_in_meV/K": null, "zero-point_shift_of_the_gap_at_a_fixed_lattice_with_r²SCAN's_phonons_in_meV": null, "shift_of_the_gap_at_300_K_at_a_fixed_lattice_with_r²SCAN's_phonons_in_meV": null, "band_gap_at_300_K_with_r²SCAN's_phonons_in_eV": null, "Fröhlich_coupling_α_of_the_more_strongly_coupled_carrier_with_r²SCAN's_phonons": null}, "structure": {"origin_choice": 2, "cell": {"a": 4.057, "c": 8.815}, "sites": [["La", "2c", 0.25, 0.25, 0.3596], ["Cu", "2a", 0.75, 0.25, 0], ["O", "2b", 0.75, 0.25, 0.5], ["Se", "2c", 0.25, 0.25, 0.8331]], "relaxed_in": "r²SCAN", "starting_structure": "a measured one from the Crystallography Open Database"}, "notes_on_the_results": {"notes": ["The gap with temperature, by the non-adiabatic theory of Allen, Heine and Cardona in VASP, with r²SCAN's electrons and harmonic phonons in the ground state's own cell: no result. Its electrons didn't reach self-consistency in r²SCAN."]}, "run_times": {"this_calculation": ["Our DFT code, r²SCAN single point, 8 runs (8 atoms): from 5 s (100 k-points) to 9 s (294 k-points) on 4 vCPUs (AMD EPYC), summing to 68 s.", "Our DFT code, r²SCAN DFPT permittivity and Born charges with their ground state (8 atoms, 100 k-points, further k-points of its own for the field's response): 57 s on 4 vCPUs (AMD EPYC).", "The learned potential PET-MAD, relaxation, and quasi-harmonic phonons in supercells (8-atom unit cell): 1.9 min on 4 vCPUs (Intel Xeon).", "Our DFT code, r²SCAN single point with band energies, 7 runs (8 atoms, 64 k-points, bands at 24 k-points): 6 s each on 4 vCPUs (AMD EPYC), summing to 42 s.", "The learned potential PET-OMat, relaxation, and quasi-harmonic phonons in supercells (8-atom unit cell): 82 s on 4 vCPUs (Intel Xeon)."]}}